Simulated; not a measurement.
{"formula": "WNi5Ir4", "space_group": "P-1", "property": "magnetic ground state among collinear orders", "method": {"name": "r²SCAN", "program": "dft", "known_error": "On metals of V to Ni other than oxides and halides in our tests, it told rightly whether a magnet has a net moment or is an antiferromagnet in 82 of 96, made strong magnets' net moments 14% too large on average, and gave moments to 13 of 22 that have no magnetic order. Its competing phases and elements may have used any of our builds. Put on one zero, their energies agreed within 0.13 meV per atom in nine of ten, but about one magnetic run in fifty ended in another state."}, "notes": ["The moments are spins alone, and a site's is that within a sphere whose radius is about 0.4 of its atom's shortest bond.", "A label such as Ni1 counts that element's sites, in the structure's order.", "The values with spin–orbit coupling rest on a further run, with no atom moved and the spins started along c. All the others leave it out.", "The polarisation is averaged over about 0.1 eV.", "Moments that are too large can reverse the polarisation's sign, as they do in iron.", "In our tests r²SCAN made most magnetic metals' net moments too large, a few by over half. A weak moment can be several times too large, and even a large one may not be real."], "caution": "Some of these results are doubtful; see the notes after them.", "structure": {"cell": {"a": 4.476, "b": 5.177, "c": 5.925, "alpha": 77.16, "beta": 74.75, "gamma": 75.2}, "sites": [["W", "1a", 0, 0, 0], ["Ni", "1c", 0, 0.5, 0], ["Ni", "2i", 0.2036, 0.7936, 0.5971], ["Ni", "2i", 0.401, 0.6037, 0.1941], ["Ir", "2i", 0.1977, 0.3045, 0.6032], ["Ir", "2i", 0.391, 0.1092, 0.2044]], "relaxed_in": "r²SCAN", "starting_structure": "a calculated one from the Alexandria database"}, "values": {"magnetic_order": "ferromagnetic", "kind_of_order_is_decided_in_this_method": true, "net_moment_μB_per_formula_unit": 2.66, "magnetisation_T": 0.25, "site_moments_μB": {"W": -0.06, "Ni1": 0.38, "Ni2": 0.35, "Ni3": 0.49, "Ir1": 0.22, "Ir2": 0.19}, "spin_polarisation_at_fermi_level_percent": 3, "with_spin_orbit": {"sizes_of_spin_moments_μB": {"Ni": {"from": 0.28, "to": 0.41}, "Ir": 0.16}, "net_spin_moment_μB_per_formula_unit": 2.18}, "without_it_on_the_same_k_points": {"sizes_of_spin_moments_μB": {"Ni": {"from": 0.35, "to": 0.49}, "Ir": 0.21}, "net_spin_moment_μB_per_formula_unit": 2.67}, "list_of_orders": [{"order": "parallel spins", "energy_meV_per_magnetic_atom": 0}, {"order": "no moments", "energy_meV_per_magnetic_atom": 8.8}]}, "ground_state": {"method": "r²SCAN", "program": "dft", "energy_above_hull_meV_per_atom": 101}, "notes_on_the_results": {"notes": ["By their coarse meshes of k-points, the list's energies can be several meV off.", "DFT often gives a metal weak moments that the real one lacks, so this one's may not be real.", "This is the lowest state found from 13 collinear starts. The list's distances and energies, per Ni, are from rougher runs with fewer k-points, on the structure relaxed from parallel spins. With the two compared states relaxed and with the full k-points, the best other state lies 6.8 meV per Ni higher."]}}